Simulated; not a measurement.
{"formula": "CaAl2SiO6", "space_group": "Cc", "property": "point defect", "of": {"defect": "P on Si's site"}, "method": {"name": "HSE06 supercell at one k-point, with the atoms held where r²SCAN left them after a search in PBEsol, and corrected for its size", "program": "VASP 6.6.1, with our DFT code for the band gap and the permittivities, and pydefect 0.10.1 for the correction"}, "notes": ["Charges from +1 to −1 were calculated, in a supercell of 80 atoms whose images lie 9.6 Å apart. There, at one mean-value k-point, away from Γ, VASP relaxed twelve defect structures with PBEsol, and then, with r²SCAN, the best at each charge that the defect held. A relaxation stops, often at its first step in the second functional, once it is predicted to gain under 4 meV more in the first or 8 meV in the second, and that gain is counted. One that runs out of steps may have up to 50 meV left. The size correction (after Kumagai and Oba) uses a static permittivity of 8.5 to 9.5 by axis.", "Only the nearest neighbours are listed, so longer bonds may be left out.", "The remaining notes are on the crystal's structure and ground state.", "The gap in r²SCAN is typically 20 to 30% too narrow, by our tests."], "caution": "Some of these results are doubtful; see the notes after them.", "values": {"host_band_gap_eV": 6.64, "stable_charges": [1, -1], "transition_levels": [{"charges": "+1/-1", "above_valence_band_eV": 4.71, "below_conduction_band_eV": 1.94}]}, "structure": {"cell": {"a": 9.631, "b": 8.631, "c": 5.268, "beta": 105.91}, "sites": [["Ca", "4a", 0, 0.1866, 0], ["Al", "4a", 0.0081, 0.4107, 0.5208], ["Al", "4a", 0.2972, 0.402, 0.9695], ["Si", "4a", 0.2223, 0.0963, 0.5418], ["O", "4a", 0.1065, 0.4266, 0.8833], ["O", "4a", 0.1402, 0.2576, 0.4626], ["O", "4a", 0.1626, 0.0111, 0.7714], ["O", "4a", 0.3737, 0.4742, 0.7329], ["O", "4a", 0.3719, 0.2226, 0.0802], ["O", "4a", 0.3973, 0.0898, 0.634]], "relaxed_in": "r²SCAN", "starting_structure": "a calculated one from the Materials Project"}, "ground_state": {"method": "r²SCAN", "program": "our DFT code", "energy_above_hull_meV_per_atom": 56, "magnetic_order": "none"}, "notes_on_the_results": {"notes": ["VASP then ran HSE06 on three of the defect's structures and on the perfect cell, with the atoms held. Those are the states that were stable in r²SCAN or might become so, and the hybrid hasn't tested any other charge. The valence-band top is the perfect cell's highest level, moved by r²SCAN's step from its k-point to the true top, and the gap of 6.6 eV is HSE06's by our DFT code.", "As the Fermi level rises through the gap, the defect's charge goes from +1 to −1. (+1/−1) lies 4.71 eV above the valence-band top and 1.94 eV below the conduction-band bottom. It takes more than one electron at once (negative U), and there the charge 0 lies 0.96 eV higher.", "Counting from the valence-band top, the study from r²SCAN's energies, in the same gap, has (+1/−1) at 4.71 eV.", "At a charge of +1, it has 4 O at 1.51 to 1.58 Å, where Si had 4 O at 1.60 to 1.66 Å. At a charge of −1, it has 3 O at 1.56 to 1.66 Å, where Si had 4 O at 1.60 to 1.66 Å (of which 1 O is now 2.87 Å away), and lies 1.0 Å off the site.", "HSE06 often makes so wide a gap too narrow, by a few tenths of an eV or, in the widest, by over 2 eV, so levels may lie further from one edge or both than is given, and one just inside the true gap may be missed.", "The remaining notes are on the crystal's structure and ground state.", "Another structure of this formula, one from the Materials Project in space group C2, lies 36 meV per atom below the crystal."], "on_the_method": {"known_error": "Twenty donors' levels were 0.13 eV from measured ones on average, but the eight deeper than 0.1 eV were 0.3 off and the worst 1.2."}}, "run_times": {"this_property": ["Our DFT code, r²SCAN single point (20 atoms, 45 k-points): 17 s on 4 vCPUs (Intel Xeon).", "Our DFT code, HSE06 single point with band energies (20 atoms, 30 k-points, bands at 1 k-point): 30 s on 16 vCPUs (AMD EPYC).", "Our DFT code, r²SCAN single point with band energies (20 atoms, 90 k-points, bands at 4 k-points): 17 s on 4 vCPUs (Intel Xeon).", "Our DFT code, r²SCAN DFPT Γ-point phonons, permittivity and Born charges with their ground state (20 atoms, 45 k-points, further k-points of its own for the field's response): 30 s on 16 vCPUs (AMD EPYC).", "pydefect, finite-size charge corrections, 13 runs: 2 s each on 4 vCPUs, summing to 26 s.", "Its runs, timed or not, include those on the perfect crystal, and the semilocal search for the defect's structures."]}}